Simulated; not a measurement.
{"formula": "NaSn(CO3)(PO4)", "space_group": "P2_1/m", "property": "orbital make-up of the electronic states", "method": {"name": "r²SCAN, with Löwdin's projections of the states", "program": "our DFT code", "known_error": "In our tests on 61 crystals, our DFT code and VASP agreed within 0.05 eV on a centre and 1 point on a share nine times in ten, but another choice of orbitals often changes a share by 10 to 60% of itself, and typically moves a centre by 0.1 eV, or by 0.3 for an early metal's d and 0.7 for a metal's p."}, "notes": ["Our DFT code projects the states on free atoms' orbitals, made orthogonal by Löwdin's method, and our own script averages over energy, so counts and shares are approximate.", "A shell's centre is the mean energy of the middle 80% of its filled states, over all its element's atoms, and its marks are the means around their 10% and 90% points. Its count includes its share of the bonds, so a formally empty shell has one too.", "What a shell has below the lowest energy that is counted, as in the 2s bands of N, O and F, is left out, so its count can be short.", "Energies are from the valence-band top, and states are counted down to −12 eV, or −17 for Sn 5s. A shell may have gaps between its marks, so its centre is a mean and needn't be a level. Weight in a distant band can pull a mark far out, and the centre too.", "The shares of the highest filled and the lowest empty state are means over any states that are degenerate with them. Those within 0.3 eV can differ, since a flatter band nearby can outweigh that state.", "The rest of the states lies in shells that aren't named, such as most elements' outer s, or in no orbital, as between the atoms. At the lowest empty state it is so large that the named shells are a poor description. Most metals' empty p shells aren't projected on, so their neighbours' counts and shares take in part of that weight.", "These states are calculated without spin–orbit coupling, which would split Sn 5p.", "The remaining notes are on the crystal's structure and ground state.", "The gap in r²SCAN is typically 20 to 30% too narrow, by our tests."], "caution": "The crystal's structure or ground state is in some doubt; see the notes after the results.", "structure": {"cell": {"a": 5.009, "b": 6.489, "c": 9.135, "beta": 88.77}, "sites": [["Na", "2e", 0.0737, 0.25, 0.1126], ["Sn", "2e", 0.7608, 0.25, 0.6628], ["C", "2e", 0.6077, 0.25, 0.927], ["P", "2e", 0.2848, 0.25, 0.4266], ["O", "2e", 0.1277, 0.25, 0.5713], ["O", "2e", 0.4478, 0.25, 0.8153], ["O", "2e", 0.5825, 0.25, 0.4656], ["O", "2e", 0.5365, 0.25, 0.0569], ["O", "2e", 0.8658, 0.25, 0.885], ["O", "4f", 0.2177, 0.0648, 0.3295]], "relaxed_in": "r²SCAN", "starting_structure": "a calculated one from the Materials Project"}, "values": {"filled_shells": {"Sn 5s": {"electrons_per_atom": 0.6, "centre_eV": -7.89, "lower_mark_eV": -9.9, "upper_mark_eV": -3.6}, "Sn 5p": {"electrons_per_atom": 0.9, "centre_eV": -5.59, "lower_mark_eV": -8.1, "upper_mark_eV": -2.2}, "C 2p": {"electrons_per_atom": 1.4, "centre_eV": -5.14, "lower_mark_eV": -6.1, "upper_mark_eV": -4.3}, "P 3p": {"electrons_per_atom": 1.0, "centre_eV": -5.53, "lower_mark_eV": -7.5, "upper_mark_eV": -3.1}, "O 2p": {"electrons_per_atom": 4.9, "centre_eV": -2.96, "lower_mark_eV": -6.9, "upper_mark_eV": -0.6}}, "shares_within_0.3_eV_of_the_valence_band_top_percent": {"O 2p": 96, "Sn 5p": 1, "the rest": 2}, "shares_within_0.3_eV_of_the_conduction_band_bottom_percent": {"Sn 5s": 42, "O 2p": 19, "Sn 5p": 1, "P 3p": 1, "the rest": 38}, "shares_of_the_highest_filled_state_percent": {"O 2p": 97, "Sn 5p": 1, "the rest": 2}, "shares_of_the_lowest_empty_state_percent": {"Sn 5s": 39, "O 2p": 16, "Sn 5p": 1, "the rest": 44}}, "ground_state": {"method": "r²SCAN", "program": "our DFT code", "energy_above_hull_meV_per_atom": 33, "magnetic_order": "none"}, "notes_on_the_results": {"notes": ["The remaining notes are on the crystal's structure and ground state.", "The crystal's relaxation moved far from the starting structure."]}, "run_times": {"this_property": ["Our DFT code, r²SCAN single point with density of states (22 atoms, 60 k-points, 594-point k-mesh for the density of states): 30 s on 16 vCPUs (AMD EPYC)."]}}